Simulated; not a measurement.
{"formula": "Ba(O2)5", "space_group": "P4/mcc", "property": "effective masses", "method": {"name": "r²SCAN+rVV10 without spin–orbit coupling or phonons, as the bare bands' conductivity masses, averaged over each edge's carriers at 300 K", "program": "The DFT code and BoltzTraP2 26.3.1", "known_error": "We have no test on magnets or on bands as narrow as its electrons' and holes', whose masses depend strongly on the functional, and whose real carriers often hop as small polarons."}, "notes": ["A carrier's mass is the harmonic mean over directions.", "The distance to the next band is the least at one k-point, among the states within 0.1 eV of the edge.", "A density-of-states mass is that of one band with both spins which would hold as many carriers.", "The moments are held in their order, which a real crystal may have lost at 300 K. Another order, even of nearly the same energy, can halve or double a heavy mass.", "The remaining notes are on the crystal's structure and ground state.", "Where the moments lie on non-metals, the gap in r²SCAN+rVV10 can be far narrower than a hybrid functional's.", "r²SCAN+rVV10 can choose the wrong magnetic order, or give one to a crystal that really has none."], "caution": "Some of these results are doubtful; see the notes after them.", "structure": {"cell": {"a": 5.759, "c": 10.014}, "sites": [["Ba", "2a", 0, 0, 0.25], ["O", "4h", 0.5, 0.5, 0.0601], ["O", "16n", 0.0413, 0.3994, 0.1014]], "relaxed_in": "r²SCAN+rVV10", "starting_structure": "a calculated one from the Materials Project"}, "values": {"electron_mass_mₑ": 3.3, "electron_masses_by_direction_mₑ": {"in the ab plane": 3.0, "along c": 4.0}, "electron_density_of_states_mass_mₑ": 2.1, "effective_density_of_conduction_states_at_300_K_per_cm3": 7.4e+19, "conduction_bottom_at": "Γ", "distance_to_the_next_conduction_band_of_its_spin_eV": 0.0, "distance_to_the_conduction_bottom_of_the_other_spin_eV": 0.34, "hole_mass_mₑ": 3.7, "hole_masses_by_direction_mₑ": {"in the ab plane": 3.4, "along c": 4.6}, "hole_density_of_states_mass_mₑ": 2.1, "effective_density_of_valence_states_at_300_K_per_cm3": 7.6e+19, "valence_top_at": "Γ", "distance_to_the_next_valence_band_of_its_spin_eV": 0.0, "distance_to_the_valence_top_of_the_other_spin_eV": 0.43}, "ground_state": {"method": "r²SCAN+rVV10", "program": "dft", "energy_above_hull_meV_per_atom": 168, "magnetic_order": "ferrimagnetic", "kind_of_order_is_decided_in_this_method": false}, "notes_on_the_results": {"notes": ["The gap of these bands, 0.23 eV, is well under HSE06's, 0.92, so their edges may be other states than the real ones, or have other shapes.", "The remaining notes are on the crystal's structure and ground state.", "The magnetic order is undecided, since the lowest states are too close to rank with confidence.", "The gap depends on the order: in r²SCAN+rVV10 and on the same k-points, another state, with opposed spins and no net moment, has a gap that is 0.15 eV wider."]}, "run_times": {"this_property": ["r²SCAN+rVV10 single point with band energies, 5 runs (22 atoms, 128 k-points, spin-polarised): from 11 s (bands at 18 k-points) to 41 s (bands at 320 k-points) on 16 vCPUs (AMD EPYC), summing to 2.2 min.", "BoltzTraP2, band interpolation and Boltzmann transport (22 atoms, 12 bands, 146 irreducible k-points): 4 s on 4 vCPUs (Intel Xeon).", "Together these used 35 vCPU-minutes."]}}